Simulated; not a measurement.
{"formula": "Y2MgTe4", "space_group": "Fd-3m", "property": "band gap under pressure", "method": {"name": "r²SCAN+rVV10, from cells of slightly less and more volume with the shape and atoms relaxed, at 0 K", "program": "dft", "known_error": "In our tests of r²SCAN on nine mostly stiff crystals without moments, the gap's dE/d ln V was on average 1.0 eV from the measured one and its dE/dP 7 meV per GPa, though a soft crystal's error per GPa can be many times that."}, "notes": ["The slopes leave out spin–orbit coupling, which can change them.", "The remaining notes are on the crystal's structure and ground state.", "Without spin–orbit coupling, a narrow gap in r²SCAN+rVV10 of a compound of Sb, Te, Hg or Tl can be too wide as well as too narrow.", "With spin–orbit coupling a gap in r²SCAN+rVV10 is usually too narrow, so it needn't be nearer the real one than the gap without."], "values": {"gap_slope_with_pressure_meV_per_GPa": -39.3, "gap_slope_with_log_volume_eV": 1.76, "least_direct_gap_slope_with_log_volume_eV": 1.76, "hydrostatic_bulk_modulus_GPa": 44.8}, "structure": {"origin_choice": 2, "cell": {"a": 12.484}, "sites": [["Y", "16c", 0, 0, 0], ["Mg", "8b", 0.375, 0.375, 0.375], ["Te", "32e", 0.246, 0.246, 0.246]], "relaxed_in": "r²SCAN+rVV10", "starting_structure": "a calculated one, made by putting other elements into a structure from the Materials Project or the Crystallography Open Database and relaxing it with the learned potential PET-OMat"}, "ground_state": {"method": "r²SCAN+rVV10", "program": "dft", "energy_above_hull_meV_per_atom": 12, "band_gap_eV": 1.01, "band_gap_with_spin_orbit_eV": 0.73, "magnetic_order": "none"}, "notes_on_the_results": {"notes": ["With 2% less and more volume (steps of 0.02 in ln V), and the shape and atoms relaxed, the pressure changes by +0.93 and −0.86 GPa, which is a bulk modulus of 44.8 GPa.", "The r²SCAN+rVV10 gap changes by −36 meV when squeezed and by +35 meV when stretched, so dE/d ln V is 1.76 eV and dE/dP is −39.3 meV per GPa.", "The gap stays direct, so the least direct gap has nearly the same slope."]}, "run_times": {"this_property": ["r²SCAN+rVV10 relaxation in a fixed cell, 3 runs (14 atoms, 5×5×5 k-mesh): from 12 s (1 step) to 13 s (3 steps) on 16 vCPUs (AMD EPYC), summing to 38 s.", "r²SCAN+rVV10 single point with band energies, 3 runs (14 atoms, bands at 8 k-points): from 11 s (4×4×4 k-mesh) to 13 s (3×3×3 k-mesh) on 4 vCPUs (AMD EPYC), summing to 36 s.", "Together these used 13 vCPU-minutes."]}}